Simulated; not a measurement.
{"formula": "NaTl2AgF6", "space_group": "R3", "property": "band gap", "method": {"name": "HSE06, without phonons or spin–orbit coupling, but for the values that name the coupling", "program": "dft", "known_error": "In our tests on 80 compounds of Cu or Ag, HSE06 missed the measured gap by 0.35 eV on average, and was usually too narrow."}, "notes": ["The change that spin–orbit coupling makes to the gap is from HSE06 made self-consistent with it.", "In our tests on five halides of Tl or Pb, HSE06's gap with the coupling was 0.4 to 1.0 eV narrower than the measured one.", "Coordinates of k are in the reciprocal axes of the conventional cell."], "values": {"band_gap_eV": 3.54, "gap_type": "indirect", "valence_top_at": "zone-boundary point k = (0, 0.5, 1)", "conduction_bottom_at": "zone-boundary point k = (0, 0, 1.5)", "least_direct_gap_eV": 3.72, "least_direct_gap_at": "zone-boundary point k = (0, 0, 1.5)", "band_gap_with_spin_orbit_eV": 3.45, "least_direct_gap_with_spin_orbit_eV": 3.59}, "structure": {"cell": {"a": 6.165, "c": 15.451}, "sites": [["Na", "3a", 0, 0, 0], ["Tl", "3a", 0, 0, 0.2081], ["Tl", "3a", 0, 0, 0.7242], ["Ag", "3a", 0, 0, 0.5152], ["F", "9b", 0.0262, 0.6812, 0.9363], ["F", "9b", 0.0431, 0.2844, 0.1123]], "relaxed_in": "r²SCAN", "starting_structure": "a calculated one from the Alexandria database"}, "ground_state": {"method": "r²SCAN", "program": "dft", "energy_above_hull_meV_per_atom": 39, "band_gap_eV": 2.27, "band_gap_with_spin_orbit_eV": 2.16, "magnetic_order": "none"}, "notes_on_the_results": {"notes": ["The remaining notes are on the crystal's structure and ground state.", "The crystal's relaxation began in space group P1 with 10 atoms in the primitive cell, and ended within 0.03 Å of the higher symmetry of space group R3."]}, "run_times": {"this_property": ["HSE06 single point with band energies, 2 runs (10 atoms): 20 s (3×3×3 k-mesh, bands at 3 k-points) and 96 s (60 k-points, bands at 10 k-points) on 16 vCPUs (Intel Xeon).", "HSE06+SOC single point with band energies (10 atoms, 3×3×3 k-mesh, bands at 3 k-points): 4.2 min on 16 vCPUs (Intel Xeon).", "Together these used 97 vCPU-minutes."]}}